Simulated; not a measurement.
{"formula": "Sr3Mg4Ag4", "space_group": "Immm", "property": "plasma frequency and Fermi velocity", "method": {"name": "r²SCAN", "program": "The DFT code and BoltzTraP2 26.3.1", "known_error": "In our tests on 28 metals, its plasma frequencies missed the measured ones by 13% in the median and were mostly too high, most of all in the magnets Fe and FeSn, at 1.7 and 2.6 times the measured."}, "notes": ["BoltzTraP2 interpolated the bands from 2189 irreducible k-points. The sums over the Fermi surface are at 300 K, without spin–orbit coupling. The plasma frequency is Drude's, unscreened. All electrons are taken to have one mean free path λ, which isn't calculated. Correlations that make electrons heavier are left out."], "values": {"plasma_frequency_eV": 4.01, "rms_fermi_velocity_1e5_m_per_s": 5.83, "resistivity_times_mean_free_path_1e-16_ohm_m2": 19.1, "lowest_plasma_frequency_eV": 3.63, "highest_plasma_frequency_eV": 4.37, "resistivity_times_mean_free_path_along_best_axis_1e-16_ohm_m2": 17.0, "resistivity_times_mean_free_path_along_worst_axis_1e-16_ohm_m2": 22.0}, "structure": {"cell": {"a": 4.543, "b": 8.222, "c": 15.57}, "sites": [["Sr", "2a", 0, 0, 0], ["Sr", "4j", 0.5, 0, 0.3777], ["Mg", "8l", 0, 0.3079, 0.3235], ["Ag", "4h", 0, 0.1841, 0.5], ["Ag", "4i", 0, 0, 0.2204]], "relaxed_in": "r²SCAN", "starting_structure": "a calculated one from the Alexandria database"}, "ground_state": {"method": "r²SCAN", "program": "dft", "energy_above_hull_meV_per_atom": 13, "magnetic_order": "none"}, "notes_on_the_results": {"notes": ["The plasma frequency is 4.37 eV along a, 4.01 along b and 3.63 along c, with a root mean square of 4.01. On their own k-mesh, these sums have 0.48 states per eV and atom at the Fermi level.", "The resistivity times λ is 17.0 × 10⁻¹⁶ Ω m² along a, 18.8 along b and 22.0 along c, with a harmonic mean of 19.1."]}, "run_times": {"this_property": ["r²SCAN single point with band energies, 10 runs (11 atoms, 160 k-points): from 10 s (bands at 51 k-points) to 54 s (bands at 1,095 k-points) on 16 vCPUs (AMD EPYC), summing to 4.8 min.", "BoltzTraP2, band interpolation and Boltzmann transport, 5 runs (11 atoms, 7 bands): from 4 s (51 irreducible k-points) to 36 s (2,189 irreducible k-points) on 4 vCPUs (AMD EPYC), summing to 64 s.", "Together these used 81 vCPU-minutes."]}}